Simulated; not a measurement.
{"formula": "K2CdI4", "space_group": "P2_1/m", "property": "electric field gradients and quadrupole couplings", "method": {"name": "r²SCAN+rVV10", "program": "dft", "known_error": "In our tests on 74 crystals, 83 quadrupole couplings of various elements lay typically 10% from the measured ones, and within 25% four times in five, though small ones can be far off."}, "notes": ["The gradients are for atoms at rest. Vzz is the tensor's principal value of largest size. A coupling is the size of eQVzz/h, for the isotope's tabulated quadrupole moment Q (Stone, IAEA, INDC(NDS)-0833, 2021). A site's number counts its element's sites in the structure's order.", "Spin–orbit coupling is left out, which can move the gradients at and beside I. In our tests it moved some heavy elements' by next to nothing, and Bi's in Bi₂Se₃ by over half.", "The remaining notes are on the crystal's structure and ground state.", "The gap of a halide in r²SCAN+rVV10 is typically 25 to 35% too narrow, by our tests.", "With spin–orbit coupling a gap in r²SCAN+rVV10 is usually too narrow, so it needn't be nearer the real one than the gap without."], "caution": "Some of these results are doubtful; see the notes after them.", "values": {"sites": {"K1": {"Vzz_1e21_V_per_m2": 0.74, "asymmetry": 0.97, "isotope": "39K", "quadrupole_coupling_size_MHz": 1.08, "highest_NQR_line_MHz": 0.617}, "K2": {"Vzz_1e21_V_per_m2": -0.58, "asymmetry": 0.34, "isotope": "39K", "quadrupole_coupling_size_MHz": 0.842, "highest_NQR_line_MHz": 0.429}, "Cd": {"Vzz_1e21_V_per_m2": 2.47, "asymmetry": 0.09}, "I1": {"Vzz_1e21_V_per_m2": 36.3, "asymmetry": 0.01, "Vzz_axis": "towards a neighbouring Cd", "isotope": "127I", "quadrupole_coupling_size_MHz": 604, "highest_NQR_line_MHz": 181}, "I2": {"Vzz_1e21_V_per_m2": 35.8, "asymmetry": 0.0, "Vzz_axis": "towards a neighbouring Cd", "isotope": "127I", "quadrupole_coupling_size_MHz": 596, "highest_NQR_line_MHz": 179}, "I3": {"Vzz_1e21_V_per_m2": 25.9, "asymmetry": 0.0, "Vzz_axis": "towards a neighbouring Cd", "isotope": "127I", "quadrupole_coupling_size_MHz": 431, "highest_NQR_line_MHz": 129}}}, "structure": {"cell": {"a": 7.99, "b": 8.163, "c": 9.396, "beta": 107.24}, "sites": [["K", "2e", 0.2298, 0.25, 0.0603], ["K", "2e", 0.2313, 0.25, 0.5555], ["Cd", "2e", 0.7649, 0.25, 0.1908], ["I", "2e", 0.5759, 0.25, 0.3954], ["I", "2e", 0.569, 0.25, 0.8922], ["I", "4f", -0.0069, 0.0093, 0.7482]], "relaxed_in": "r²SCAN+rVV10", "starting_structure": "a calculated one, made by putting other elements into a structure from the Materials Project or the Crystallography Open Database and relaxing it with the learned potential PET-OMat"}, "ground_state": {"method": "r²SCAN+rVV10", "program": "dft", "energy_above_hull_meV_per_atom": 15, "magnetic_order": "none"}, "notes_on_the_results": {"notes": ["By Löwdin's projections, I1's p orbital along the axis of Vzz holds 1.75 electrons, and the two across it 1.95 each on average; I2's p orbital along the axis of Vzz holds 1.76 electrons, and the two across it 1.95 each on average; I3's p orbital along the axis of Vzz holds 1.79 electrons, and the two across it 1.93 each on average. These counts move charge from anions to cations, so they compare only between sites with like neighbours, and to about 0.03 electron. In our tests an imbalance of under 0.2 electron followed the gradient poorly.", "Where the asymmetry is near 1, Vzz's sign and axis say little.", "The remaining notes are on the crystal's structure and ground state.", "Another structure of this formula, one built by analogy with a form of Cs₂HgI₄, in space group P2_1, lies 6 meV per atom below the crystal."]}, "run_times": {"this_property": ["r²SCAN+rVV10 single point with electric field gradients (14 atoms, 72 k-points): 14 s on 16 vCPUs (Intel Xeon).", "r²SCAN+rVV10 single point (14 atoms, 72 k-points): 31 s on 16 vCPUs (Intel Xeon).", "Together these used 12 vCPU-minutes."]}}